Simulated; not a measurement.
{"formula": "KBH4", "space_group": "P4_2/nmc", "property": "point defect", "of": {"defect": "Dy on K's site"}, "method": {"name": "HSE06 supercell at one k-point, with the atoms held where r²SCAN left them after a search in PBEsol, and corrected for its size, with the 4f electrons of Dy held in the core, as many as Dy³⁺ has", "program": "VASP 6.6.1, with our DFT code for the band gap and the permittivities, and pydefect 0.10.1 for the correction", "known_error": "This sort of defect wasn't checked systematically, but donors' levels deeper than 0.1 eV were 0.3 eV from measured ones on average, and anion vacancies' 0.5 eV; any level at which the 4f shell of Dy gains or loses an electron is missing, and so is any charge that needs one."}, "notes": ["Charges from +2 to −2 were calculated, in a supercell of 96 atoms whose images lie 11.4 Å apart. There, at one mean-value k-point, away from Γ, VASP relaxed 23 defect structures with PBEsol, and then, with r²SCAN, the best at each charge that the defect held. A relaxation stops, often at its first step in the second functional, once it is predicted to gain under 4 meV more in the first or 8 meV in the second, and that gain is counted. One that runs out of steps may have up to 50 meV left. The size correction (after Kumagai and Oba) uses a static permittivity of 4.2 to 4.6 by axis.", "The 4f electrons of Dy are held in the core, so any band edge, level or trapping that they would bring is left out.", "Each charge's spin was chosen at a k-point that splits degenerate levels, and in PBEsol unless another came close there, so a higher one may be the true one. Only the nearest neighbours are listed, so longer bonds may be left out.", "The remaining notes are on the crystal's structure and ground state.", "The gap in r²SCAN is typically 20 to 30% too narrow, by our tests."], "caution": "Some of these results are doubtful; see the notes after them.", "structure": {"origin_choice": 2, "cell": {"a": 4.676, "c": 6.555}, "sites": [["K", "2a", 0.75, 0.25, 0.75], ["B", "2b", 0.75, 0.25, 0.25], ["H", "8g", 0.25, 0.5362, 0.6423]], "relaxed_in": "r²SCAN", "starting_structure": "a measured one, of the deuterated compound, from the Crystallography Open Database"}, "values": {"host_band_gap_eV": 7.4, "stable_charges": [2, 1, 0, -1], "transition_levels": [{"charges": "+2/+1", "above_valence_band_eV": 4.81, "below_conduction_band_eV": 2.6}, {"charges": "+1/0", "above_valence_band_eV": 6.07, "below_conduction_band_eV": 1.33}, {"charges": "0/-1", "above_valence_band_eV": 7.31, "below_conduction_band_eV": 0.09}]}, "ground_state": {"method": "r²SCAN", "program": "our DFT code", "energy_above_hull_meV_per_atom": 0, "magnetic_order": "none"}, "notes_on_the_results": {"notes": ["VASP then ran HSE06 on four of the defect's structures and on the perfect cell, with the atoms held. Those are the states that were stable in r²SCAN or might become so, and the hybrid hasn't tested any other charge. The valence-band top is the perfect cell's highest level, moved by r²SCAN's step from its k-point to the true top, and the gap of 7.4 eV is HSE06's by our DFT code.", "As the Fermi level rises through the gap, the defect's charge goes from +2 to +1, then 0, then −1. (+2/+1) lies 4.81 eV above the valence-band top and 2.60 eV below the conduction-band bottom. (+1/0) lies 6.07 eV above the valence-band top and 1.33 eV below the conduction-band bottom. (0/−1) lies 7.31 eV above the valence-band top and 0.09 eV below the conduction-band bottom.", "Counting from the valence-band top, the study from r²SCAN's energies, in the same gap, has (+2/+1) at 4.75 eV; (+1/0) at 5.97 eV; (0/−1) at 7.14 eV.", "At a charge of +2, it has 12 H at 2.31 to 2.37 Å and 6 B at 2.80 to 2.87 Å, where K had 12 H at 2.76 to 2.79 Å and 6 B at 3.28 to 3.31 Å. At a charge of +1, with one unpaired electron and 83% of the atoms' spin on one Dy, it has 12 H at 2.33 to 2.67 Å and 6 B at 2.83 to 3.04 Å, where K had 12 H at 2.76 to 2.79 Å and 6 B at 3.28 to 3.31 Å. At a charge of 0, with two unpaired electrons and 84% of the atoms' spin on one Dy, it has 12 H at 2.29 to 2.86 Å and 6 B at 2.76 to 3.30 Å, where K had 12 H at 2.76 to 2.79 Å and 6 B at 3.28 to 3.31 Å, and lies 0.4 Å off the site. At a charge of −1, with one unpaired electron and 83% of the atoms' spin on one Dy, it has 11 H at 2.24 to 2.82 Å and 5 B at 2.67 to 3.08 Å, where K had 12 H at 2.76 to 2.79 Å and 6 B at 3.28 to 3.31 Å (of which 1 B is now 3.64 Å away and 1 H is now 3.52 Å away), and lies 0.4 Å off the site.", "In r²SCAN another spin lay about as low at a charge of −1. The hybrid wasn't run with that spin, so such a charge may be more stable than it seems here.", "The level (0/−1) lies so near the conduction-band bottom that the charge −1 may not be stable. HSE06 often makes so wide a gap too narrow, by a few tenths of an eV or, in the widest, by over 2 eV, so levels may lie further from one edge or both than is given, and one just inside the true gap may be missed."]}, "run_times": {"this_property": ["Our DFT code, r²SCAN single point (12 atoms, 64 k-points): 6 s on 4 vCPUs (AMD EPYC).", "Our DFT code, HSE06 single point with band energies (12 atoms, 32 k-points, bands at 2 k-points): 12 s on 16 vCPUs (AMD EPYC).", "Our DFT code, r²SCAN single point with band energies (12 atoms, 180 k-points, bands at 4 k-points): 8 s on 4 vCPUs (AMD EPYC).", "Our DFT code, r²SCAN DFPT Γ-point phonons, permittivity and Born charges with their ground state (12 atoms, 64 k-points, further k-points of its own for the field's response): 12 s on 16 vCPUs (AMD EPYC).", "pydefect, finite-size charge corrections, 25 runs: 2 to 3 s each on 4 vCPUs, summing to 60 s.", "Its runs, timed or not, include those on the perfect crystal, and the semilocal search for the defect's structures."]}}